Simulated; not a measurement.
{"title": "CH₃Cl breaking its C–Cl bond, on bare Ag(111)", "sort": "an etchant's dissociation", "process": "chemical etching, by neutral molecules or atoms in a vacuum, with no ions, light or solvent", "equation": "the surface + CH₃Cl(g) → CH₃ (on 2 Ag) + Cl (on 3 Ag)", "notation": "A star marks an atom that is bound to the rest of the solid, a dot a dangling bond, and (g) one molecule or atom in the gas.", "surface": "bare Ag(111).", "molecules": ["CH₃Cl, chloromethane"], "series": [{"series": "A molecule breaks one of its bonds on a bare surface (the surface: bare Ag(111))", "what_changes": "the etchant", "here": "CH₃Cl"}, {"series": "A molecule breaks one of its bonds on a bare surface (the etchant: CH₃Cl)", "what_changes": "the surface and its site", "here": "bare Ag(111)"}], "method": {"slab": "The slab was cut from the bulk crystal, with 4 atomic layers. The lowest 2 are held at the bulk's places. For this record DFT relaxed all but the 32 held atoms of the slab's 64 (Ag₆₄), in a periodic cell of 11.53 by 11.53 Å at 120° (1.15 nm²) that is 25 Å high.", "dft": "Plane-wave PAW DFT, with a cutoff of 510 eV (around which the plane waves fade out), a 4×4 mesh of k-points shifted from Γ by 0.5 and 0.5 of a step, Gaussian smearing of 0.2 eV and a dipole correction. Each gas is one molecule in a box, at the same cutoff. Structures were converged on r²SCAN+rVV10's own forces, to 0.03 eV/Å unless a doubt says otherwise, by our optimiser, in which a learned potential only chooses the next point. Each energy is then a single point with a search for lower electronic states, magnetic ones included. The values in rev-vdW-DF2 and RPBE are such single points on r²SCAN+rVV10's structures, and not those methods' own minima or saddles. RPBE has no dispersion term, so can put a state that dispersion binds, as it does a large adsorbed molecule, far too high.", "search": "Paths were searched with the potential PET-MAD (PET-MAD-S 1.6, learned from r²SCAN without spin), with D3(BJ) added. From 2 choices of reacting atoms it relaxed 109 poses with the bonds half made, tried to climb from 17 of them to saddles, and drove the bonds from 10 other starts, and found 26 paths, repeats included. The choices were of these sorts: with only Cl drawn to Ag; with Cl drawn to Ag and C to Ag. 6 of the lowest paths were then tried in DFT. The record gives one that runs downhill from the gas if there is one, and otherwise the lowest, preferring those without side reactions. Each saddle has a negative curvature in DFT, and was followed down on both sides. A lower path, or another reaction altogether, may exist. Any barrier between the gas and the path's start wasn't searched for in DFT. Beside those counts, a second search from 34 new starts, with another learned potential, offered DFT two further paths. The lowest product was sought from poses of the whole gas, and then by 422 relaxations in another learned potential, with the fragments set down at random sites or as in like cases' products. DFT relaxed 4 of the forms that those searches gave. The times that are listed leave out those searches' runs on the potentials.", "zero_point_terms": "They are harmonic, from the vibrations of 6 atoms at and around the reacting bonds, with all the others held.", "warnings": "The optimiser's points go through the program's interface for dynamics, which can warn of a trajectory's energy whenever the search jumps to an unrelated structure. A real change of electronic state at a given structure shows against its single point, and is then listed as a doubt."}, "known_errors": ["This sort of step hasn't been checked against measurements. Where 17 saddles from the same search were set against experiments, mostly for small molecules on silicon and metals, r²SCAN+rVV10's energy from the gas was off by 0.38 eV on average (70% of their mean size), and too low in 16. In a related check of 14 measured bonds of H, O, Cl and I atoms to metals, r²SCAN+rVV10 overbound by a mean 12% (28% in the four with a halogen), where RPBE erred by 5%.", "In a random 44 steps with a whole barrier, a harder search from another seed moved that by a mean 0.04 eV (3%), and lowered no highest saddle by over 0.05 eV, but in two it found only a barrier 0.3 or 0.5 eV (5 or 48%) higher. Of eight with a partial or stray path, it lowered one by 1.05 eV (75% of those barriers' mean). Of 11 with no barrier, it gave a saddle in one. ", "Energies are electronic ones, extrapolated to no smearing, with no zero-point, thermal or entropy terms and no spin–orbit coupling. They hold for this slab and coverage, and the slab's size wasn't varied for this case."], "reacting_bonds": {"mechanism_searched": "One C–Cl bond parts. The halves were drawn towards open atoms of the surface, but are free to end anywhere, or to part further.", "site_and_mechanism": "with only Cl drawn to Ag", "bonds_to_break": ["Cl69–C65"], "pairs_that_the_search_drew_together": ["Ag49–Cl69"]}, "outcome": "One saddle was found on the path.", "values": [{"quantity": "barrier", "definition": "The energy of the saddle less that of intermediate 1.", "eV": {"r²SCAN+rVV10": 0.86, "rev-vdW-DF2": 0.94, "RPBE": 1.02}, "agreement": "The slab's 2 methods with dispersion span 0.08 eV, or 9% of r²SCAN+rVV10's value.", "zero_point_term_to_add_eV": {"r²SCAN+rVV10": -0.11}}, {"quantity": "saddle's energy from the gas", "definition": "The energy of the saddle less that of the reactants apart. It's negative where the saddle lies below the gas's level.", "eV": {"r²SCAN+rVV10": 0.47, "rev-vdW-DF2": 0.66, "RPBE": 1.22}, "agreement": "The slab's 2 methods with dispersion agree on the sign, and span 0.19 eV, or 40% of r²SCAN+rVV10's value. RPBE, without dispersion, has the same sign as r²SCAN+rVV10.", "zero_point_term_to_add_eV": {"r²SCAN+rVV10": -0.1}}, {"quantity": "reverse barrier", "definition": "The energy of the saddle less that of the path's end.", "eV": {"r²SCAN+rVV10": 1.27, "rev-vdW-DF2": 1.03, "RPBE": 0.79}, "agreement": "The slab's 2 methods with dispersion span 0.24 eV, or 19% of r²SCAN+rVV10's value.", "zero_point_term_to_add_eV": {"r²SCAN+rVV10": -0.02}}, {"quantity": "largest rise", "definition": "Each method's own largest rise from one state to a later one, between the reactants and the products, among the states that it calculated. In r²SCAN+rVV10 it's from intermediate 1 to the saddle.", "eV": {"r²SCAN+rVV10": 0.86, "rev-vdW-DF2": 0.94, "RPBE": 1.22}, "agreement": "The slab's 2 methods with dispersion span 0.08 eV, or 9% of r²SCAN+rVV10's value.", "zero_point_term_to_add_eV": {"r²SCAN+rVV10": -0.11}}, {"quantity": "adsorption energy", "definition": "The energy of intermediate 1 less that of the reactants apart. It's negative where the gas binds, before it reacts. Only places near the reacting sites were searched.", "eV": {"r²SCAN+rVV10": -0.39, "rev-vdW-DF2": -0.28, "RPBE": 0.2}, "agreement": "The slab's 2 methods with dispersion agree on the sign, and span 0.11 eV, or 28% of r²SCAN+rVV10's value. RPBE, without dispersion, has the opposite sign to r²SCAN+rVV10.", "zero_point_term_to_add_eV": {"r²SCAN+rVV10": 0.02}}, {"quantity": "reaction energy", "definition": "The energy of the path's end less that of the reactants apart. It's negative where the step releases energy. The product is the minimum in which this path ends, and may not be the lowest.", "eV": {"r²SCAN+rVV10": -0.8, "rev-vdW-DF2": -0.37, "RPBE": 0.43}, "agreement": "The slab's 2 methods with dispersion agree on the sign, and span 0.43 eV, or 54% of r²SCAN+rVV10's value. RPBE, without dispersion, has the opposite sign to r²SCAN+rVV10.", "zero_point_term_to_add_eV": {"r²SCAN+rVV10": -0.08}}], "rate_constants": {"about": "log₁₀ of rates in s⁻¹ over one saddle at one site, by harmonic transition-state theory. Each takes its method's energies, and r²SCAN+rVV10's quantum vibrations of the atoms that the zero-point terms cover, with those under 50 cm⁻¹ raised to that. The spread is that of the methods with dispersion. It isn't the whole error, since tunnelling, other paths, anharmonic motion and the other atoms' entropy are left out. None is given where a barrier is too low for the theory, or from a molecule that the method binds by under 3kT. They haven't been checked against measurements, and aren't rates of growth or etching.", "tables": [{"of": "From the gas over the saddle. It's for a free site and an ideal gas at 1 Torr, and holds while adsorbed molecules mostly desorb again. None is given where they would mostly fill the site.", "rates": [{"celsius": 25, "log10_per_second": {"r²SCAN+rVV10": -3.5, "rev-vdW-DF2": -6.7, "RPBE": -16.2}, "spread_in_decades": 3.2}, {"celsius": 250, "log10_per_second": {"r²SCAN+rVV10": -0.2, "rev-vdW-DF2": -2.1, "RPBE": -7.5}, "spread_in_decades": 1.9}, {"celsius": 600, "log10_per_second": {"r²SCAN+rVV10": 1.8, "rev-vdW-DF2": 0.7, "RPBE": -2.5}, "spread_in_decades": 1.1}]}, {"of": "From intermediate 1 over the saddle. The molecule can desorb instead, so this doesn't rank gases by how readily they react.", "rates": [{"celsius": 25, "log10_per_second": {"r²SCAN+rVV10": 0.2, "rev-vdW-DF2": -1.1, "RPBE": null}, "spread_in_decades": 1.3}, {"celsius": 250, "log10_per_second": {"r²SCAN+rVV10": 5.9, "rev-vdW-DF2": 5.2, "RPBE": null}, "spread_in_decades": 0.7}, {"celsius": 600, "log10_per_second": {"r²SCAN+rVV10": 9.1, "rev-vdW-DF2": 8.6, "RPBE": null}, "spread_in_decades": 0.5}]}, {"of": "Backwards from the path's end over the saddle.", "rates": [{"celsius": 25, "log10_per_second": {"r²SCAN+rVV10": -7.9, "rev-vdW-DF2": -3.8, "RPBE": 0.3}, "spread_in_decades": 4.1}, {"celsius": 250, "log10_per_second": {"r²SCAN+rVV10": 1.5, "rev-vdW-DF2": 3.8, "RPBE": 6.1}, "spread_in_decades": 2.3}, {"celsius": 600, "log10_per_second": {"r²SCAN+rVV10": 6.4, "rev-vdW-DF2": 7.8, "RPBE": 9.2}, "spread_in_decades": 1.4}]}]}, "notes": ["Where two minima follow each other on the path, the saddle between them wasn't located. They can differ in conformation or in bonding.", "A separate search over sites and conformers found no product of this equation alone that lies more than 0.05 eV below this path's."], "states": {"about": "All of these are r²SCAN+rVV10's, unless a key names another method. An atom's number is its place in the cell, and a bonded neighbour is any atom within about 1.3 times the sum of the covalent radii, which at a saddle can be a mere contact. Energies count from the surface before the step, with any arriving gas far away. An imaginary wavenumber is from DFT's curvature along a direction that the optimiser's model gave, so its size is a lower limit. Stiff vibrations are the harmonic ones above 1300 cm⁻¹, of the atoms around the reacting bonds alone. Atoms' moments are Hirshfeld's. Where a molecule has no bound empty level, its LUMO is a state of its box. A d band's centre is taken from 10 eV below the Fermi level to 5 eV above. The dipole is the whole cell's, and is positive where its positive end is on top.", "in_order": [{"state": "the surface before the step", "is": "a minimum", "bonded_neighbours_Å": {"Ag49": "9 Ag at 2.88 to 2.88"}, "bader_charges_e": {"Ag49": -0.02}, "work_function_eV": 4.51, "d_band_centres_from_the_fermi_level_eV": {"Ag49": -4.42}, "dipole_e_Å": 0.0}, {"state": "the arriving gas", "is": "a molecule of CH₃Cl", "lengths_Å": {"Cl69–C65": 1.78}, "stiff_vibrations_per_cm": [1375, 1478, 1480, 3066, 3168, 3169], "bonded_neighbours_Å": {"C65": "H68 1.09, H67 1.09, H66 1.09, Cl69 1.78", "Cl69": "C65 1.78"}, "bader_charges_e": {"C65": 0.17, "Cl69": -0.3}, "homo_lumo_gap_eV": {"r²SCAN+rVV10": 7.02}}, {"state": "the path's start", "is": "a minimum", "energy_eV": -0.39, "lengths_Å": {"Cl69–C65": 1.79, "Ag49–Cl69": 4.15}}, {"state": "intermediate 1", "is": "a minimum", "energy_eV": -0.39, "lengths_Å": {"Cl69–C65": 1.79, "Ag49–Cl69": 2.88}, "stiff_vibrations_per_cm": [1360, 1459, 1462, 3039, 3141, 3168], "bonded_neighbours_Å": {"Ag49": "9 Ag at 2.88 to 2.90", "C65": "H67 1.09, H68 1.09, H66 1.09, Cl69 1.79", "Cl69": "C65 1.79"}, "bader_charges_e": {"Ag49": 0.06, "C65": 0.14, "Cl69": -0.3, "sum over the atoms from the gas": 0.0}, "work_function_eV": 4.07, "dipole_e_Å": 0.28}, {"state": "the saddle", "is": "a saddle", "energy_eV": 0.47, "lengths_Å": {"Cl69–C65": 2.38, "Ag49–Cl69": 2.7}, "imaginary_wavenumber_per_cm": 337, "stiff_vibrations_per_cm": [1410, 1411, 3109, 3279, 3288], "bonded_neighbours_Å": {"Ag49": "Cl69 2.70, 9 Ag at 2.83 to 2.98", "C65": "H67 1.08, H68 1.08, H66 1.08", "Cl69": "Ag54 2.70, Ag49 2.70, Ag50 2.74"}, "bader_charges_e": {"Ag49": 0.1, "C65": -0.02, "Cl69": -0.48, "sum over the atoms from the gas": -0.34}, "moments_muB": {"cell": 0.6, "Ag49": 0.0, "C65": 0.46, "Cl69": 0.02}, "work_function_eV": 4.3, "dipole_e_Å": 0.14, "other_bonds_since_the_reactants": "Ag50–Cl69 and Ag54–Cl69 formed"}, {"state": "the path's end", "is": "a minimum", "energy_eV": -0.8, "lengths_Å": {"Cl69–C65": 3.99, "Ag49–Cl69": 2.62}, "stiff_vibrations_per_cm": [1411, 1417, 2993, 3065, 3094], "bonded_neighbours_Å": {"Ag49": "Cl69 2.62, 9 Ag at 2.82 to 3.02", "C65": "H66 1.09, H67 1.09, H68 1.09, Ag53 2.34, Ag52 2.57", "Cl69": "Ag49 2.62, Ag54 2.63, Ag50 2.66"}, "bader_charges_e": {"Ag49": 0.14, "C65": -0.31, "Cl69": -0.57, "sum over the atoms from the gas": -0.84}, "work_function_eV": 4.69, "dipole_e_Å": -0.1, "other_bonds_since_the_reactants": "Ag50–Cl69, Ag52–C65, Ag53–C65 and Ag54–Cl69 formed"}]}, "structures": {"about": "Positions in Å of the reacting groups and the atoms that hold them, with the vacuum along +z. The minima and saddles are r²SCAN+rVV10's. The slab is periodic in its plane, so two bonded atoms may be printed a cell apart.", "the path's start": "Ag49 -0.01 6.65 13.02; Ag50 -1.46 9.15 13.03; Ag52 1.43 4.16 13.04; Ag53 2.88 6.65 13.02; Ag54 1.43 9.16 13.06; C65 1.57 7.47 16.38; H66 2.50 7.10 15.93; H67 1.60 7.39 17.46; H68 0.72 6.95 15.96; Cl69 1.42 9.20 15.96", "the saddle": "Ag49 -0.01 6.61 13.04; Ag50 -1.49 9.19 13.07; Ag52 1.44 4.15 13.04; Ag53 2.90 6.65 13.02; Ag54 1.48 9.19 13.05; C65 1.08 7.01 16.88; H66 2.09 7.07 16.50; H67 0.81 7.64 17.71; H68 0.52 6.10 16.73; Cl69 0.04 8.29 15.15", "the path's end": "Ag49 -0.04 6.60 13.05; Ag50 -1.50 9.19 13.07; Ag52 1.46 4.16 13.07; Ag53 2.90 6.60 13.09; Ag54 1.50 9.19 13.05; C65 2.68 5.31 15.02; H66 3.59 4.85 15.40; H67 2.57 6.30 15.48; H68 1.82 4.71 15.36; Cl69 0.04 8.30 15.04"}, "run_times": ["search for the step's paths with the learned potential PET-MAD and D3(BJ) (69 atoms): 795 s on 16 vCPUs (AMD EPYC).", "starts for a second search with the learned potential PET-MAD and D3(BJ) (69 atoms): 196 s on 8 vCPUs (AMD EPYC).", "searches for saddles and their ends with a learned potential, and not DFT (69 atoms): 63 s on one shared H100.", "single points on a second search's paths with the learned potential PET-MAD and D3(BJ) (69 atoms): 44 s on 4 vCPUs (AMD EPYC).", "r²SCAN+rVV10 relaxation, with the learned potential PET-MAD choosing the steps, 7 runs (64 to 69 atoms): 165 to 442 s each on 16 vCPUs (AMD EPYC, AMD EPYC 9755, Intel Xeon 6975P-C, Intel Xeon Platinum 8488C).", "r²SCAN+rVV10 single point, with a search for lower electronic states, 10 runs (64 to 69 atoms): 550 to 1,531 s each on 16 vCPUs (AMD EPYC, AMD EPYC 9755, Intel Xeon, Intel Xeon Platinum 8488C).", "r²SCAN+rVV10 relaxation of a molecule in the DFT code, with the learned potential PET-MAD choosing the steps (5 atoms): 14 s on 8 vCPUs (AMD EPYC).", "r²SCAN+rVV10 single point of a molecule in the DFT code, with a search for lower electronic states (5 atoms): 18 s on 8 vCPUs (AMD EPYC).", "r²SCAN+rVV10 search for saddles and their ends in the DFT code, with the learned potential PET-MAD choosing the steps (69 atoms): 12,063 s on 16 vCPUs (Intel Xeon Platinum 8488C).", "r²SCAN+rVV10 search for saddles and their ends in the DFT code, with the learned potential PET-MAD choosing the steps (69 atoms): 52,853 s on 32 vCPUs (Intel Xeon).", "r²SCAN+rVV10 single point, with a search for lower electronic states, 4 runs (69 atoms): 563 to 613 s each on 32 vCPUs (AMD EPYC 9755).", "rev-vdW-DF2 single point of a molecule in the DFT code, with a search for lower electronic states (5 atoms): 15 s on 8 vCPUs (AMD EPYC).", "RPBE single point of a molecule in the DFT code, with a search for lower electronic states (5 atoms): 9 s on 8 vCPUs (AMD EPYC).", "rev-vdW-DF2 single point, with a search for lower electronic states (64 atoms): 343 s on 16 vCPUs (AMD EPYC).", "RPBE single point, with a search for lower electronic states (64 atoms): 535 s on 16 vCPUs (Intel Xeon).", "rev-vdW-DF2 single points on 3 structures in the DFT code, with a search for lower electronic states (69 atoms): 1,207 s on 32 vCPUs (AMD EPYC 9755).", "RPBE single points on 3 structures in the DFT code, with a search for lower electronic states (69 atoms): 1,030 s on 32 vCPUs (Intel Xeon 6975P-C).", "r²SCAN+rVV10 force constants by finite differences in the DFT code, 3 runs (64 to 69 atoms): 759 to 3,674 s each on 16 vCPUs (Intel Xeon, Intel Xeon 6975P-C, Intel Xeon Platinum 8488C).", "r²SCAN+rVV10 force constants by finite differences in the DFT code (5 atoms): 63 s on 8 vCPUs (AMD EPYC).", "r²SCAN+rVV10 force constants by finite differences in the DFT code (69 atoms): 3,182 s on 32 vCPUs (AMD EPYC 9755)."]}